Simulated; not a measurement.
{"formula": "MnN", "space_group": "P-1", "property": "magnetocrystalline anisotropy and orbital moments", "method": {"name": "r²SCAN with spin–orbit coupling, in the projected form, by second variation, without the spins' canting", "program": "dft", "known_error": "Our tests hardly cover such a crystal, and so don't give its error. r²SCAN has no unique form for spins that can tilt. On 60 random magnets with small cells, in the DFT code but with older PAW data and coarser k-meshes, the spin–orbit part in its multicollinear form, which we trust less, differed from the projected form's by a median of 21%, and had the other sign for 6."}, "notes": ["These values belong to the calculated collinear order, which may well not be the real one, and another order would have others.", "The remaining notes are on the crystal's structure and ground state.", "r²SCAN can choose the wrong magnetic order, or give one to a crystal that really has none."], "caution": "Some of these results are doubtful; see the notes after them.", "structure": {"cell": {"a": 3.914, "b": 5.124, "c": 5.234, "alpha": 85.98, "beta": 68.38, "gamma": 68.37}, "sites": [["Mn", "2i", 0.1248, 0.2082, 0.044], ["Mn", "2i", 0.3137, 0.5757, 0.3141], ["N", "2i", 0.1818, 0.4438, 0.691], ["N", "2i", 0.3627, 0.7981, 0.9773]], "relaxed_in": "r²SCAN", "starting_structure": "a calculated one from the Alexandria database"}, "values": {"anisotropy_constant_MJ_per_m3": 0.49, "anisotropy_energy_meV_per_magnetic_atom": 0.07, "easy_axis": "[−0.76 0.47 1]", "hard_axis": "[1 0.07 0]", "direction_is_clear_of_the_known_error": null, "orbital_moments_μB": {"spins along [−0.76 0.47 1]": {"Mn1": -0.009, "Mn2": -0.008}, "spins along [−0.39 1 −0.39]": {"Mn1": -0.007, "Mn2": -0.006}}}, "ground_state": {"method": "r²SCAN", "program": "dft", "energy_above_hull_meV_per_atom": 68, "magnetic_order": "antiferromagnetic"}, "notes_on_the_results": {"notes": ["In the calculated order, spins are opposed in all of the Mn2–Mn2 pairs at 2.75 Å and in all of the Mn1–Mn1 pairs at 2.78 Å. An element's sites are numbered as they come in the structure. The real crystal's pattern can be another.", "These values may be far off, even in sign, since it is an insulator whose Mn has 4 of one spin's d orbitals, and none of the other's, over 80% full.", "Spin–orbit coupling is added to the collinear state by second variation. In r²SCAN the spin moments within atomic spheres are Mn1 ±2.92, Mn2 ±3.04, N1 ±0.05, N2 ±0.03 μB. Without spin–orbit coupling, and on a rough k-mesh, the gap is about 0.7 eV.", "The easiest direction comes out as [−0.76 0.47 1]. Spins along [−0.39 1 −0.39] cost 0.070 meV per magnetic atom more, and along [1 0.07 0], the hardest, 0.349. The barrier between the first two is K = 0.49 MJ/m³. In our tests on insulators semilocal functionals have missed by as much as this K, so which direction is easiest is in some doubt.", "In meV per magnetic atom, the energy along [−0.39 1 −0.39] less that along [−0.76 0.47 1] is made of +0.054 from spin–orbit coupling in second variation and +0.016 from the dipolar fields between the atoms (without a sample's shape). Half the change in each element's spin–orbit energy is Mn +0.054, N +0.000. That splits what two elements cause together equally between them, and would add up to the first part if second order were exact.", "Orbital moments are means over a site's atoms, projected on orthogonalised (Löwdin) atomic orbitals, in second variation, and positive where parallel to the atom's spin.", "The dipolar part is summed over the spin density of the run without spin–orbit coupling. It leaves out each atom's field on itself, taking an atom to be all the points that lie nearest to it. With touching spheres as the atoms, it would be +0.019 meV per magnetic atom, in place of +0.016.", "In its projected form, r²SCAN sees the spin density only along the direction that is being tested, so a tilt of the spins away from that direction has no exchange field. Symmetry lets the spins cant when they lie along some of these directions. The projected form leaves out the energy of that canting, which can exceed the whole anisotropy, and reverse its sign. Second variation in the multicollinear form, which includes canting but can also give an ion a false anisotropy, above all one of spin ½, would make the whole energy along [−0.39 1 −0.39] less that along [−0.76 0.47 1] +0.060 meV per magnetic atom, in place of +0.070.", "The finest k-mesh has 768 points, with a smearing of 0.05 eV. The directions are compared by their free energies at that smearing. The PAW data and the cutoff, of 561 eV, are the defaults of the DFT code.", "The anisotropy is for 0 K, and includes the dipolar energy. We haven't tested the orbital moments against measurements. The anisotropy belongs to the distorted crystal, and can be quite different in space group I4/m, with which the relaxation began.", "The remaining notes are on the crystal's structure and ground state.", "The crystal's relaxation began in space group I4/m with 8 atoms in the primitive cell, and didn't keep that symmetry.", "The crystal lies 68 meV per atom above another structure of this formula, one from the Materials Project in space group Fm-3m.", "Without a U, the gap in r²SCAN of a compound with moments on an open d shell can be several times too narrow."]}, "run_times": {"this_property": ["r²SCAN single point (16 atoms, 96 k-points, spin-polarised): 13 s on 8 vCPUs (Intel Xeon).", "NumPy and SciPy, dipolar sum over the spin density: 5 s on 8 vCPUs (Intel Xeon).", "r²SCAN single point with force-theorem magnetic anisotropy, continued from the converged state, 2 runs (16 atoms, 96 k-points, 768-point k-mesh for the non-self-consistent bands, spin-polarised): 3.2 to 3.6 min each on 8 vCPUs (Intel Xeon).", "Together these used 57 vCPU-minutes."]}}